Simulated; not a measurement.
{"formula": "Ba2YSb2", "space_group": "Ibam", "property": "band gap", "method": {"name": "HSE06, without phonons or spin–orbit coupling", "program": "dft", "known_error": "In our tests HSE06 closed several narrow gaps, of up to 0.3 eV, and an optical one of 0.75 eV. A zero can also be false where the real crystal has a lower symmetry."}, "notes": ["The run keeps the crystal's symmetry, so it could miss a gap that needs orbitals or charges to order.", "The remaining notes are on the crystal's structure and ground state.", "r²SCAN+rVV10 can give a metal moments that are too large, or that the real one lacks, and can choose the wrong order."], "caution": "The crystal's structure or ground state is in some doubt; see the notes after the results.", "values": {"band_gap_eV": 0.0, "sizes_of_the_largest_moments_within_atomic_spheres_μB": {"Y": 0.31}}, "structure": {"cell": {"a": 8.214, "b": 14.021, "c": 7.085}, "sites": [["Ba", "8j", 0.1573, 0.354, 0], ["Y", "4a", 0, 0, 0.25], ["Sb", "8j", 0.2351, 0.1108, 0]], "relaxed_in": "r²SCAN+rVV10", "starting_structure": "a calculated one from the Alexandria database"}, "ground_state": {"method": "r²SCAN+rVV10", "program": "dft", "energy_above_hull_meV_per_atom": 113, "band_gap_eV": 0.0, "band_gap_with_spin_orbit_eV": 0.0, "magnetic_order": "antiferromagnetic", "kind_of_order_is_decided_in_this_method": false}, "notes_on_the_results": {"notes": ["The remaining notes are on the crystal's structure and ground state.", "The magnetic order is undecided, since the lowest states are too close to rank with confidence."]}, "run_times": {"this_property": ["HSE06 single point with band energies (20 atoms, 12 k-points, bands at 9 k-points, spin-polarised): 62 s on 32 vCPUs (AMD EPYC)."]}}